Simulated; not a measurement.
{"formula": "FeB", "space_group": "I4_1/amd", "property": "relaxed structure and formation energy", "method": {"name": "r²SCAN", "program": "dft", "known_error": "On magnetic metals in our tests, it missed measured formation enthalpies by 0.08 eV per atom and volumes by 2% on average. Its competing phases and elements may have used one too. Put on one zero, their energies agreed within 0.13 meV per atom in nine of ten, but about one magnetic run in fifty ended in another state."}, "notes": ["A learned potential took the relaxation's first steps, and DFT finished it. No distortion of lower symmetry was looked for, except any that an order of spins or orbitals brings, so the crystal may be unstable against one.", "The hull is built from a list of measured and predicted phases of these elements, in the same method. Most of those were relaxed by a learned potential and then loosely by DFT, which in a few left the potential's cell as it was.", "In our tests the cohesive energies of 22 transition metals missed by 0.4 eV per atom on average, and a compound carries its elements' errors in proportion.", "The states at the Fermi level are averaged over about 0.1 eV.", "The formation energy is relative to ferromagnetic bcc Fe and α-rhombohedral B.", "The relaxed crystal is itself among the listed phases, one from the Materials Project.", "r²SCAN puts the magnetic metals Cr, Fe and Co too low in energy beside many of their compounds, so one that has been made can seem unstable, most of all where that element is among its competing phases. In our tests, the formation energies of CoSb, Co₂P, Zr₂Co, HfCo₂, FeGe, FeSi and Cr₃Si lay about 0.1 to 0.2 eV per atom above measured ones, but those of Pt's alloys with Cr or Fe (CrPt₃, FePt, FePt₃ and Fe₃Pt) lay about as far below.", "r²SCAN can give a metal moments that are too large, or that the real one lacks, and can choose the wrong order."], "structure": {"origin_choice": 2, "cell": {"a": 2.919, "c": 15.321}, "sites": [["Fe", "8e", 0, 0.25, 0.0736], ["B", "8e", 0, 0.25, 0.2173]], "relaxed_in": "r²SCAN", "before_relaxation": {"source": "a calculated one from the Open Quantum Materials Database", "space_group": "I4_1/amd", "origin_choice": 2, "cell": {"a": 2.926, "c": 14.954}, "sites": [["Fe", "8e", 0, 0.25, 0.0709], ["B", "8e", 0, 0.25, 0.2151]]}}, "values": {"formation_energy_eV_per_atom": -0.257, "energy_above_hull_meV_per_atom": 8, "cohesive_energy_eV_per_atom": 5.69, "band_gap_eV": 0.0, "states_at_fermi_level_per_eV_per_atom": 0.42, "unenhanced_sommerfeld_coefficient_mJ_per_K2_per_mol_of_atoms": 0.99, "density_g_per_cm3": 6.78, "volume_Å3_per_atom": 8.16, "magnetic_order": "ferromagnetic", "kind_of_order_is_decided_in_this_method": true, "net_moment_μB_per_formula_unit": 2.13, "dimensions_of_bonding": 3, "is_polar": false, "nearest_neighbours_Å": {"B–B": 1.77, "Fe–B": 2.16}, "neighbours": {"Fe": "7 B (4 at 2.16, 2 at 2.19 and 1 at 2.20 Å) and 10 Fe (4 at 2.60, 2 at 2.69 and 4 at 2.92 Å)", "B": "2 B at 1.77 Å (111° apart) and 7 Fe (4 at 2.16, 2 at 2.19 and 1 at 2.20 Å)"}, "lowest_mixture_of_other_formulas": [{"formula": "Fe3B2", "space_group": "P4/mbm", "share_of_atoms": 0.735, "formation_energy_eV_per_atom": -0.254, "structure_is_from": "OQMD"}, {"formula": "Fe2B7", "space_group": "Pbam", "share_of_atoms": 0.265, "formation_energy_eV_per_atom": -0.103, "structure_is_from": "the Materials Project"}], "energy_above_that_mixture_meV_per_atom": -43}, "measured": ["Measured on FeB (Pnma): Sommerfeld coefficient 5.165 mJ/(K²·mol of atoms).", "Measured on FeB (Pnma): band gap 0 eV (a metal, no gap).", "Measured on FeB (Pnma): density 6.75 g/cm³.", "Measured on FeB (Pnma): formation enthalpy -17 kcal/mol (298 K).", "Measured on FeB (orthorhombic, Pnma): formation enthalpy -71.1 kJ/mol (298.15 K).", "Measured on FeB (Pnma): formation enthalpy -71.2 kJ/mol (powder, 298 K).", "Measured on FeB (Pnma): saturation moment per atom 0.56 μB (extrapolated to 0 K).", "Measured on FeB (FeB type, Pnma): saturation moment per atom 0.56 μB (bulk magnetic measurements).", "Measured on FeB (Pnma): volume 8.23 Å³/atom (300 K, diffraction)."], "notes_on_the_results": {"notes": ["The crystal lies 8 meV per atom above another structure of this formula, one from the Materials Project in space group Cmcm. That structure has a formation energy of −0.265 eV per atom and 8.1 Å³ per atom, and is listed with 4 atoms in its primitive cell. On its own mesh of k-points, that structure's gap is zero in r²SCAN. The Materials Project or the COD lists a sample in that space group."]}, "run_times": {"relaxation_and_ground_state": ["The learned potential PET-OMat, first guess at the structure, which DFT may not use (8 atoms): 7 s on 4 vCPUs (Intel Xeon).", "r²SCAN single point, 14 runs (8 atoms): from 7 s (675 k-points, light settings) to 40 s (1,600 k-points, spin-polarised) on 4 vCPUs (AMD EPYC), summing to 3.3 min.", "r²SCAN single point, 7 runs (spin-polarised, light settings): from 10 s (16 atoms, 400 k-points) to 19 s (32 atoms, 200 k-points) on 16 vCPUs (AMD EPYC), summing to 90 s.", "r²SCAN relaxation, 2 runs (8 atoms, 675 k-points, spin-polarised): 9 s (6 steps) and 14 s (12 steps) on 16 vCPUs (AMD EPYC).", "r²SCAN relaxation (8 atoms, 675 k-points, 7 steps): 20 s on 4 vCPUs (AMD EPYC).", "r²SCAN single point with band energies (8 atoms, 1,600 k-points, bands at 292 k-points, spin-polarised): 13 s on 16 vCPUs (AMD EPYC).", "Together these used 49 vCPU-minutes."]}}